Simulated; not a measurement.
{"formula": "La2Pt4In3Si", "space_group": "P-4m2", "property": "optical response and colour of a metal", "method": {"name": "r²SCAN", "program": "dft", "known_error": "In our tests on 21 metals, its reflectance near 633 nm missed the measured one by 4 percentage points in the median, but by 19 to 28 in copper, TiN and AuAl₂, and in an earlier test by 38 in VN."}, "notes": ["The spectrum is that of independent particles, without local fields or spin–orbit coupling. The free electrons' damping isn't calculated, but taken as 0.1 eV. The transitions between bands are smeared by 0.1 eV, and their lifetimes, which would smooth peaks and dips, are left out.", "A reflectance is a flat surface's at normal incidence, and the colour is that of its mirror reflection in daylight. They and ε are means over polarisations. The film is free-standing and has that mean ε, and the sunlight is AM1.5G. The sphere is far smaller than the wavelength, and a value for a range is a mean over photon energy. The dip is the lowest clear local minimum from 390 to 750 nm, and its place is only rough.", "r²SCAN misplaces the f levels of La, so the transitions from or to them are unreliable.", "The lowest plasmon is taken as the first energy at which ε₁ rises through zero with an ε₂ under 2, or under 5 if that zero is sharp. The strongest peak of energy loss can lie far higher. Over 8 eV ε₁ often grazes zero, so the plasmon can be many eV wide, and another zero could have counted. Its energy hasn't been tested against measurement."], "structure": {"cell": {"a": 4.606, "c": 10.298}, "sites": [["La", "2g", 0, 0.5, 0.2503], ["Pt", "1a", 0, 0, 0], ["Pt", "1b", 0.5, 0.5, 0], ["Pt", "2g", 0, 0.5, 0.6141], ["In", "1c", 0.5, 0.5, 0.5], ["In", "2g", 0, 0.5, 0.8692], ["Si", "1d", 0, 0, 0.5]], "relaxed_in": "r²SCAN", "starting_structure": "a guess, made by putting other elements into a known structure and scaling its cell"}, "values": {"unscreened_plasma_energy_of_free_electrons_eV": 4.15, "least_unscreened_plasma_energy_over_polarisations_eV": 2.96, "polarisation_of_plasmon_and_onset": "across c", "lowest_plasmon_eV": 11.8, "interband_onset_eV": null, "reflectance_percent": {"450 nm": 43, "550 nm": 49, "633 nm": 55, "650 nm": 56}, "permittivity_at_633_nm": {"ε1": -4.1, "ε2": 13}, "dip_in_reflectance": {"wavelength_nm": 400, "reflectance_percent": 37}, "interband_ε2": {"0.5 eV": 93, "0.75 eV": 52, "1 eV": 30, "1.25 eV": 21, "1.5 eV": 18, "2 eV": 12, "3 eV": 8.1, "5 eV": 7.2}, "plasmonic_quality_−ε1/ε2_at_633_nm": 0.31, "colour_CIELAB": {"L*": 76, "a*": 0, "b*": 7, "C*": 7}, "sunlight_absorbed_by_an_opaque_piece_percent": 40, "daylight_through_a_10_nm_film_percent": 34, "width_of_hyperbolic_range_eV": 0.0, "absorption_of_a_small_sphere_in_water_um2_per_um3": {"400 to 700 nm": 23, "700 to 1350 nm": 6.4}, "mean_interband_ε2_from_800_to_2500_nm": 38}, "ground_state": {"method": "r²SCAN", "program": "dft", "energy_above_hull_meV_per_atom": 141, "magnetic_order": "none"}, "notes_on_the_results": {"notes": ["The free electrons' plasma energy is 4.15 eV (4.6 across c and 3.0 along c). The plasmon is given for light polarised across c, where the crystal conducts best. That polarisation's ε₁ first rises through zero at 3.08 eV, but with an ε₂ of 8.1 that is too damped to count as a plasmon. The lowest zero that is sharp, or has little loss, is the plasmon at 11.80 eV.", "Up to 8 eV, the mean ε₂ of the transitions between bands has a local peak of 9.9 at 4.1 eV. For light polarised across c, the ε₂ of the transitions between bands is already over 1 at 0.3 eV, the lowest energy that is looked at, so no onset is given. A clear window, in which it stays under 1 just above the plasmon, is looked for only where the plasmon lies under 5 eV.", "At 633 nm, depending on the polarisation, it reflects 53% across c and 58% along c, a contrast of 5 points.", "The absorption of a small sphere of it in water has no strong, clear peak between 0.5 and 5 eV, but rises to 66 μm² per μm³ by 5 eV. The sphere's plasmon needs ε₁ near −3.5 and a small ε₂.", "From 2.39 eV to 3.08 eV, ε₁ is negative for one polarisation and positive for another, and that is the widest of several such stretches. But to count as hyperbolic it has to be larger in size than ε₂ in both, and no such range is 0.05 eV wide. Within that stretch it comes nearest at 2.78 eV, where ε is −2.6 + 8.3i across c and 2.4 + 7.7i along c."]}, "run_times": {"this_property": ["r²SCAN single point with independent-particle optics (10 atoms, 294 k-points, 147-point k-mesh for the optics, 179 bands, k·p interpolation between the k-points): 1.9 min on 4 vCPUs (AMD EPYC)."]}}